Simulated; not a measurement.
{"formula": "Cs2RhCl2F4", "space_group": "I4/mmm", "property": "effective masses", "method": {"name": "r²SCAN without spin–orbit coupling or phonons, as the bare bands' conductivity masses, averaged over each edge's carriers at 300 K", "program": "The DFT code and BoltzTraP2 26.3.1"}, "notes": ["A carrier's mass is the harmonic mean over directions.", "The distance to the next band is the least at one k-point, among the states within 0.1 eV of the edge.", "A density-of-states mass is that of one band with both spins which would hold as many carriers.", "Spin–orbit coupling splits a degenerate valence top, and can make the holes' density-of-states mass lighter.", "The moments are held in their order, which a real crystal may have lost at 300 K. Another order, even of nearly the same energy, can halve or double a heavy mass.", "Values are capped at 50 mₑ. A heavier mass is only rough, and the interpolation's noise can make it far too light.", "Coordinates of k are in the reciprocal axes of the conventional cell.", "The remaining notes are on the crystal's structure and ground state.", "r²SCAN can choose the wrong magnetic order, or give one to a crystal that really has none."], "caution": "Some of these results are doubtful; see the notes after them.", "structure": {"cell": {"a": 7.018, "c": 8.477}, "sites": [["Cs", "4d", 0, 0.5, 0.25], ["Rh", "2a", 0, 0, 0], ["Cl", "4e", 0, 0, 0.276], ["F", "8h", 0.1927, 0.1927, 0]], "relaxed_in": "r²SCAN", "starting_structure": "a calculated one from the Alexandria database"}, "values": {"electron_mass_mₑ": 49, "electron_masses_by_direction_mₑ": {"in the ab plane": "over 50", "along c": 39}, "electron_density_of_states_mass_mₑ": 10, "effective_density_of_conduction_states_at_300_K_per_cm3": 8.3e+20, "conduction_bottom_at": "zone-boundary point k = (0, 0, 1)", "distance_to_the_next_conduction_band_of_its_spin_eV": 1.92, "distance_to_the_conduction_bottom_of_the_other_spin_eV": 1.5, "hole_mass_mₑ": 5.4, "hole_masses_by_direction_mₑ": {"in the ab plane": 6.1, "along c": 4.4}, "hole_density_of_states_mass_mₑ": 4.6, "effective_density_of_valence_states_at_300_K_per_cm3": 2.5e+20, "valence_top_at": "zone-boundary point k = (0, 0, 1)", "distance_to_the_next_valence_band_of_its_spin_eV": 0.0, "distance_to_the_valence_top_of_the_other_spin_eV": 0.21}, "ground_state": {"method": "r²SCAN", "program": "dft", "energy_above_hull_meV_per_atom": 7, "magnetic_order": "ferromagnetic", "kind_of_order_is_decided_in_this_method": false}, "notes_on_the_results": {"notes": ["Electrons, whose edge lies at the zone-boundary point k = (0, 0, 1): 56 mₑ in the ab plane and 38.6 along c, with a harmonic mean of 48.8. Their density-of-states mass, that of one band with both spins which would hold as many carriers as all their valleys do, is 10.3 mₑ. At the edge's own wavevector, the next band of its spin lies 1.92 eV higher. Among the states within 0.1 eV of the edge, that vertical distance is no smaller. The other spin's edge lies about 1.50 eV higher.", "Two bands of one spin meet at the valence top, to within 5 meV.", "The gap of these bands, 0.49 eV, is well under HSE06's, 2.02, so their edges may be other states than the real ones, or have other shapes.", "The remaining notes are on the crystal's structure and ground state.", "The magnetic order is undecided, since the lowest states are too close to rank with confidence.", "The gap depends on the order: in r²SCAN and on the same k-points, another state, with opposed spins and no net moment, has a gap that is 0.09 eV wider.", "Without a U, the gap in r²SCAN of a compound with moments on an open d shell can be several times too narrow.", "The ground state leaves out spin–orbit coupling, which is strong on Rh, and can change or remove the moments, and with them the order and any gap."], "on_the_method": {"known_error": "We have no test on magnets or on bands as narrow as its electrons' and holes', whose masses depend strongly on the functional, and whose real carriers often hop as small polarons."}}, "run_times": {"this_property": ["r²SCAN single point with band energies, 4 runs (9 atoms, 192 k-points, spin-polarised): from 8 s (bands at 40 k-points) to 27 s (bands at 320 k-points) on 16 vCPUs, summing to 79 s.", "BoltzTraP2, band interpolation and Boltzmann transport (9 atoms, 5 bands, 155 irreducible k-points): 6 s on 4 vCPUs (AMD EPYC).", "Together these used 21 vCPU-minutes."]}}